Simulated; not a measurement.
{"formula": "CaHfSb2", "space_group": "R3m", "property": "Mössbauer parameters", "of": {"nucleus": "121Sb"}, "method": {"name": "r²SCAN+rVV10", "program": "dft", "known_error": "In our tests its isomer shifts missed 16 measured ones by 0.5 mm/s on average, and its quadrupole couplings missed 83 measured ones of various elements, three of them Sb's, by 10% in the median."}, "notes": ["The parameters are for atoms at rest. Velocities are for the γ ray of 37.13 keV. The coupling is eQVzz, for the ground level's tabulated quadrupole moment Q of −543 mb (Stone, IAEA, INDC(NDS)-0833, 2021). A site's number counts its element's sites in the structure's order.", "The isomer shift is against InSb, from the density at the nucleus by a straight line that is fitted to the measured shifts of 16 sites. In our tests that line put InSb itself at +0.47 mm/s, and not at zero. How well it ranks similar crystals hasn't been tested.", "Spin–orbit coupling is left out, which can move the gradients at and beside Hf and Sb. In our tests it moved some heavy elements' by next to nothing, and Bi's in Bi₂Se₃ by over half."], "values": {"sites": {"Sb1": {"isomer_shift_mm_per_s": 1.29, "quadrupole_coupling_mm_per_s": -0.39, "Vzz_1e21_V_per_m2": 0.89, "asymmetry": 0, "Vzz_axis": "along c"}, "Sb2": {"isomer_shift_mm_per_s": 1.21, "quadrupole_coupling_mm_per_s": 0.53, "Vzz_1e21_V_per_m2": -1.21, "asymmetry": 0, "Vzz_axis": "along c"}}, "mean_isomer_shift_mm_per_s": 1.25}, "structure": {"cell": {"a": 4.177, "c": 22.249}, "sites": [["Ca", "3a", 0, 0, 0], ["Hf", "3a", 0, 0, 0.1698], ["Sb", "3a", 0, 0, 0.5755], ["Sb", "3a", 0, 0, 0.7613]], "relaxed_in": "r²SCAN+rVV10", "starting_structure": "a calculated one from the Alexandria database"}, "ground_state": {"method": "r²SCAN+rVV10", "program": "dft", "energy_above_hull_meV_per_atom": 60, "magnetic_order": "none"}, "notes_on_the_results": {"notes": ["By Löwdin's projections, Sb1's valence shell holds 1.56 s and 3.97 p electrons, of which the p orbital along the axis of Vzz holds 1.32 electrons, and the two across it 1.33 each on average; Sb2's valence shell holds 1.57 s and 3.93 p electrons, of which the p orbital along the axis of Vzz holds 1.33 electrons, and the two across it 1.30 each on average. These counts move charge from anions to cations, so they compare only between sites with like neighbours, and to about 0.03 electron. In our tests an imbalance of under 0.2 electron followed the gradient poorly. In a few test crystals an s electron was worth about −19 mm/s of shift, and a p electron +1.", "The remaining notes are on the crystal's structure and ground state.", "The crystal lies 60 meV per atom above another structure of this formula, one from Alexandria in space group R-3m."]}, "run_times": {"this_property": ["r²SCAN+rVV10 single point with electric field gradients, 2 runs (4 atoms): 21 s (4,000 k-points) and 55 s (10,584 k-points) on 16 vCPUs (Intel Xeon).", "r²SCAN+rVV10 single point (4 atoms, 2,048 k-points): 68 s on 4 vCPUs (Intel Xeon).", "Together these used 25 vCPU-minutes."]}}